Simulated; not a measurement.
{"formula": "BaCaIn2I6", "space_group": "R3", "property": "orbital make-up of the electronic states", "method": {"name": "r²SCAN+rVV10, with Löwdin's projections of the states", "program": "our DFT code", "known_error": "In our tests on 61 crystals, our DFT code and VASP agreed within 0.05 eV on a centre and 1 point on a share nine times in ten, but another choice of orbitals often changes a share by 10 to 60% of itself, and typically moves a centre by 0.1 eV, or by 0.3 for an early metal's d and 0.7 for a metal's p."}, "notes": ["Our DFT code projects the states on free atoms' orbitals, made orthogonal by Löwdin's method, and our own script averages over energy, so counts and shares are approximate.", "A shell's centre is the mean energy of the middle 80% of its filled states, over all its element's atoms, and its marks are the means around their 10% and 90% points. Its count includes its share of the bonds, so a formally empty shell has one too.", "Energies are from the valence-band top, and states are counted down to −17 eV. A shell may have gaps between its marks, so its centre is a mean and needn't be a level. Weight in a distant band can pull a mark far out, and the centre too.", "The shares of the highest filled and the lowest empty state are means over any states that are degenerate with them. Those within 0.3 eV can differ, since a flatter band nearby can outweigh that state.", "The rest of the states lies in shells that aren't named, such as most elements' outer s, or in no orbital, as between the atoms. Most metals' empty p shells aren't projected on, so their neighbours' counts and shares take in part of that weight.", "The empty d shells of Ba and Ca are projected on for the shares, and not for the counts.", "The d shells of Ba and Ca are wide enough to take in part of the neighbours' states, so their weight in the filled states can be too high.", "These states are calculated without spin–orbit coupling, which would split Ba 5p, I 5p and In 5p.", "The remaining notes are on the crystal's structure and ground state.", "The gap of a halide in r²SCAN+rVV10 is typically 25 to 35% too narrow, by our tests.", "With spin–orbit coupling a gap in r²SCAN+rVV10 is usually too narrow, so it needn't be nearer the real one than the gap without."], "values": {"filled_shells": {"Ba 5p": {"electrons_per_atom": 6.0, "centre_eV": -13.22, "lower_mark_eV": -13.4, "upper_mark_eV": -12.0}, "In 5s": {"electrons_per_atom": 2.0, "centre_eV": -2.77, "lower_mark_eV": -4.5, "upper_mark_eV": -0.3}, "In 5p": {"electrons_per_atom": 1.0, "centre_eV": null, "lower_mark_eV": null, "upper_mark_eV": -1.6}, "I 5p": {"electrons_per_atom": 5.6, "centre_eV": -2.11, "lower_mark_eV": -3.3, "upper_mark_eV": -1.2}}, "shares_within_0.3_eV_of_the_valence_band_top_percent": {"I 5p": 52, "In 5s": 41, "In 5p": 2, "Ba 5d": 2, "Ca 3d": 2, "the rest": 2}, "shares_within_0.3_eV_of_the_conduction_band_bottom_percent": {"In 5p": 62, "Ba 5d": 13, "I 5p": 7, "Ca 3d": 6, "the rest": 12}, "shares_of_the_highest_filled_state_percent": {"I 5p": 52, "In 5s": 41, "In 5p": 3, "Ca 3d": 1, "Ba 5d": 1, "the rest": 2}, "shares_of_the_lowest_empty_state_percent": {"In 5p": 58, "Ba 5d": 20, "I 5p": 8, "Ca 3d": 3, "the rest": 12}}, "structure": {"cell": {"a": 8.62, "c": 21.469}, "sites": [["Ba", "3a", 0, 0, 0], ["Ca", "3a", 0, 0, 0.4934], ["In", "3a", 0, 0, 0.2883], ["In", "3a", 0, 0, 0.797], ["I", "9b", 0.0023, 0.3825, 0.234], ["I", "9b", 0.0536, 0.6751, 0.068]], "relaxed_in": "r²SCAN+rVV10", "starting_structure": "a calculated one from the Alexandria database"}, "ground_state": {"method": "r²SCAN+rVV10", "program": "our DFT code", "energy_above_hull_meV_per_atom": 87, "magnetic_order": "none"}, "notes_on_the_results": {"notes": ["Part of In 5p lies far down, among the s bands, which pull its lower mark down to −12.2 eV, and can pull its centre too, which comes out at −3.69 eV, so neither is given as a value.", "The highest energy at which Ba 5p holds most of the states is −13.33 eV, and the next band begins 0.75 eV above that."]}, "run_times": {"this_property": ["Our DFT code, r²SCAN+rVV10 single point with density of states, 2 runs (10 atoms, 4×4×4 k-mesh, 8×8×8 k-mesh for the density of states): 70 to 84 s each on 16 vCPUs (Intel Xeon).", "Of these, the runs added for the analysis of the shells (methods run: r²SCAN+rVV10) used 19 vCPU-minutes.", "Of these, the runs added for the analysis of the band edges (methods run: r²SCAN+rVV10) used 22 vCPU-minutes.", "A calculation may also rest on runs that weren't added for it."]}}